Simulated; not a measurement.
{"formula": "Ca2Zn12Ga5", "space_group": "R-3m", "property": "electric field gradients and quadrupole couplings", "method": {"name": "r²SCAN", "program": "dft", "known_error": "In our tests on 74 crystals, 83 quadrupole couplings of various elements lay typically 10% from the measured ones, and within 25% four times in five, though small ones can be far off."}, "notes": ["The gradients are for atoms at rest. Vzz is the tensor's principal value of largest size. A coupling is the size of eQVzz/h, for the isotope's tabulated quadrupole moment Q (Stone, IAEA, INDC(NDS)-0833, 2021). A site's number counts its element's sites in the structure's order."], "caution": "Some of these results are doubtful; see the notes after them.", "values": {"sites": {"Ca": {"Vzz_1e21_V_per_m2": 0.29, "asymmetry": 0.0, "isotope": "43Ca", "quadrupole_coupling_size_MHz": 0.289, "highest_NQR_line_MHz": 0.062}, "Zn1": {"Vzz_1e21_V_per_m2": 2.94, "asymmetry": 0.66, "isotope": "67Zn", "quadrupole_coupling_size_MHz": 8.66, "highest_NQR_line_MHz": 2.42}, "Zn2": {"Vzz_1e21_V_per_m2": 1.18, "asymmetry": 1.0, "isotope": "67Zn", "quadrupole_coupling_size_MHz": 3.48, "highest_NQR_line_MHz": 0.922}, "Ga1": {"Vzz_1e21_V_per_m2": -8.51, "asymmetry": 0.0, "Vzz_axis": "along c (towards a neighbouring Ga)", "isotope": "69Ga", "quadrupole_coupling_size_MHz": 35.2, "highest_NQR_line_MHz": 17.6}, "Ga2": {"Vzz_1e21_V_per_m2": -3.66, "asymmetry": 0.38, "Vzz_axis": "at 35° to its shortest bond (to Zn)", "isotope": "69Ga", "quadrupole_coupling_size_MHz": 15.1, "highest_NQR_line_MHz": 7.74}}}, "structure": {"cell": {"a": 9.197, "c": 12.86}, "sites": [["Ca", "6c", 0, 0, 0.3348], ["Zn", "18f", 0.3166, 0, 0], ["Zn", "18h", 0.1606, 0.8394, 0.4931], ["Ga", "6c", 0, 0, 0.0974], ["Ga", "9d", 0.5, 0, 0.5]], "relaxed_in": "r²SCAN", "starting_structure": "a calculated one from the Alexandria database"}, "ground_state": {"method": "r²SCAN", "program": "dft", "energy_above_hull_meV_per_atom": 85, "magnetic_order": "none"}, "notes_on_the_results": {"notes": ["By Löwdin's projections, Ga1's p orbital along the axis of Vzz holds 0.89 electrons, and the two across it 0.83 each on average; Ga2's p orbital along the axis of Vzz holds 1.15 electrons, and the two across it 1.00 each on average. These counts move charge from anions to cations, so they compare only between sites with like neighbours, and to about 0.03 electron. In our tests an imbalance of under 0.2 electron followed the gradient poorly.", "At Ca, Zn1 and Zn2, a coarser mesh of k-points may change the gradient by up to a quarter, or by 0.04 × 10²¹ V/m² where it is small.", "Where the asymmetry is near 1, Vzz's sign and axis say little."]}, "run_times": {"this_property": ["r²SCAN single point with electric field gradients, 2 runs (19 atoms): 9 s (400 k-points) and 18 s (720 k-points) on 16 vCPUs (AMD EPYC).", "r²SCAN single point (19 atoms, 400 k-points): 15 s on 16 vCPUs (AMD EPYC).", "Together these used 11 vCPU-minutes."]}}